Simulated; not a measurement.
{"formula": "Ag2InAlSe4", "space_group": "I-4", "property": "dielectric response", "method": {"name": "r²SCAN perturbation theory for the field, and r²SCAN+rVV10 finite displacements for the vibrations, at 0 K", "program": "dft", "known_error": "In our tests against measurements, in r²SCAN, electronic permittivities over 5, in transition metals' compounds, were typically 16% too high (12 crystals), and static ones under 20 in those compounds were 13% off (10, mostly measured at room temperature)."}, "notes": ["In our tests on crystals that have gaps under 1.5 eV and no Pb or Bi, the electronic permittivity was up to 40% off.", "The indices and the reflectance, at normal incidence, hold well below the gap and above the vibrations, and the polarisability is by Clausius and Mossotti's relation. A single permittivity is a mean over directions, and the single index and the reflectance follow from the mean electronic permittivity. The principal indices are listed lowest first, and the birefringence is their spread.", "Tensors have x along a and y in the plane of a and b, and a Born tensor is that of the atom at its site's listed position, with a row for each direction of the field. An element's sites are numbered in the structure's order.", "The listed frequencies are harmonic, at Γ and transverse, with each degenerate set given once. Stability away from Γ wasn't calculated.", "The static permittivity is for a cell that keeps its shape, so it leaves out any part from a piezoelectric strain.", "The remaining notes are on the crystal's structure and ground state.", "r²SCAN+rVV10 puts Cu's and Ag's filled d levels too high, so such a compound's gap is typically 0.6 to 1.1 eV too narrow, and can close."], "structure": {"cell": {"a": 6.049, "c": 11.323}, "sites": [["Ag", "2a", 0, 0, 0], ["Ag", "2c", 0, 0.5, 0.25], ["In", "2b", 0, 0, 0.5], ["Al", "2d", 0, 0.5, 0.75], ["Se", "8g", 0.2292, 0.2652, 0.632]], "relaxed_in": "r²SCAN+rVV10", "starting_structure": "a calculated one from the Materials Project"}, "values": {"static_permittivity": 9.62, "electronic_permittivity": 6.99, "ionic_permittivity": 2.63, "refractive_index": 2.64, "principal_refractive_indices": [2.627, 2.652, 2.652], "birefringence": 0.025, "reflectance_below_the_gap": 0.204, "electronic_polarisability_Å3_per_formula_unit": 33.0, "static_permittivity_tensor": [[9.58, 0, 0], [0, 9.58, 0], [0, 0, 9.7]], "electronic_permittivity_tensor": [[7.04, 0, 0], [0, 7.04, 0], [0, 0, 6.9]], "born_charges_e": [{"site": "Ag1", "mean": 1.17, "tensor": [[1.2, -0.08, 0], [0.08, 1.2, 0], [0, 0, 1.11]]}, {"site": "Ag2", "mean": 1.17, "tensor": [[1.27, 0.03, 0], [-0.03, 1.27, 0], [0, 0, 0.98]]}, {"site": "In", "mean": 2.87, "tensor": [[2.79, -0.08, 0], [0.08, 2.79, 0], [0, 0, 3.04]]}, {"site": "Al", "mean": 2.51, "tensor": [[2.47, 0.45, 0], [-0.45, 2.47, 0], [0, 0, 2.58]]}, {"site": "Se", "mean": -1.93, "tensor": [[-1.76, 0, 0.11], [0.16, -2.11, -0.72], [0.19, -0.61, -1.92]]}], "infrared_active_frequencies_cm-1": [20, 49, 54, 74, 128, 143, 157, 158, 211, 215, 340, 353], "permittivity_that_each_adds": [0.04, 0.03, 0.03, 0.13, 0.56, 0.47, 0.03, 0.1, 0.44, 0.14, 0.23, 0.43], "other_optical_frequencies_cm-1": [152, 171, 206], "highest_polar_longitudinal_frequency_cm-1": 369}, "ground_state": {"method": "r²SCAN+rVV10", "program": "dft", "energy_above_hull_meV_per_atom": 1, "magnetic_order": "none"}, "notes_on_the_results": {"notes": ["Of the 2.63 that the ions add to the mean permittivity, 0.56 comes from the vibration at 128 cm⁻¹ (kinetic energy 41% Se, 41% Ag and 12% In), 0.47 from that at 143 cm⁻¹ (53% Se, 27% Ag and 18% In) and 0.44 from that at 211 cm⁻¹ (63% Se and 36% In). The lowest vibration that adds 0.1 or more is at 74 cm⁻¹ (34% Ag, 30% In and 30% Se), and adds 0.13. The polar vibrations' mean frequency, weighted by what each adds and taken over inverse squares, is 149 cm⁻¹. That leaves out those under 54 cm⁻¹, which together add only 0.07.", "The lowest optical vibration's kinetic energy is 64% Ag and 30% Se, and the highest one's 82% Al and 18% Se."]}, "run_times": {"this_property": ["r²SCAN+rVV10 finite-difference Γ-point phonons with their ground state (8 atoms, 5×5×5 k-mesh): 3.2 min on 16 vCPUs (AMD EPYC).", "r²SCAN DFPT permittivity and Born charges with their ground state (8 atoms, 5×5×5 k-mesh, 6×6×6 k-mesh for the field's response in a reduced basis): 99 s on 16 vCPUs (AMD EPYC).", "Together these used 78 vCPU-minutes."]}}